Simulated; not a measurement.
{"formula": "ZrSiS", "space_group": "P4/nmm", "property": "the optical frequencies, with the atoms that move in each", "method": {"name": "lattice dynamics at Γ, starting from the crystal as relaxed in HSE06+D3", "program": "our DFT code", "run_in": "HSE06+D3", "as_run": ["Our DFT code calculated the vibrations at Γ by perturbation theory in HSE06+D3, for the relaxed crystal. The force constants come from a coarser k-mesh than usual, on which soft polar vibrations come out too soft."], "in_general": "The harmonic frequencies at the zone centre of the primitive cell are calculated in the ground state's own method and magnetic order, for a metal or an insulator. They leave out the longitudinal shift, anharmonicity and the rest of the zone, so they can't show that a crystal is stable. Against 15 or more crystals' measurements, r²SCAN's and HSE06's highest frequency was typically 2 or 3% off, more if soft. Our DFT code gives the force constants, or VASP the forces on displaced atoms, from which our own scripts take them. The scripts impose the crystal's symmetry and the acoustic sum rule, and find the modes."}, "values": {"lowest_optical_vibration_at_Γ_in_cm⁻¹": 140, "highest_vibration_at_Γ_without_the_longitudinal_shift_in_cm⁻¹": 372}, "structure": {"origin_choice": 2, "cell": {"a": 3.497, "c": 7.919}, "sites": [["Zr", "2c", 0.25, 0.25, 0.2714], ["Si", "2a", 0.75, 0.25, 0], ["S", "2c", 0.25, 0.25, 0.6205]], "relaxed_in": "HSE06+D3", "starting_structure": "a measured one from the Crystallography Open Database"}, "notes_on_the_results": {"notes": ["Our DFT code calculated the vibrations at Γ by perturbation theory in HSE06+D3, for the relaxed crystal. The force constants come from a coarser k-mesh than usual, on which soft polar vibrations come out too soft.", "Optical vibrations at Γ in cm⁻¹, each with the element that has the largest share of its kinetic energy: 140 (×2, 83% Zr), 212 (×2, 78% Si), 232 (86% Zr), 296 (79% S), 312 (×2, 63% S), 314 (86% S), 339 (100% Si), 346 (×2, 67% S), 364 (74% Si), 372 (×2, 75% Si).", "Each element's frequency in cm⁻¹, if one of its atoms moved in every primitive cell, all in step, with the other atoms held, as a root mean square over sites and directions: Zr 205, Si 306 and S 293. That leaves out the forces between an atom and its own copies, the nearest 3.5 Å away, so an atom that moved alone could be far faster. The root mean square of all the frequencies at Γ, with the three acoustic ones as zero, is 272 cm⁻¹."]}, "run_times": {"this_calculation": ["Our DFT code, HSE06+D3 DFPT Γ-point phonons with their ground state (6 atoms, 216 k-points): 2.7 min on 32 vCPUs (Intel Xeon)."]}}